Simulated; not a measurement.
{"formula": "Ar", "space_group": "P6_3/mmc", "property": "spin–orbit splittings at the band edges", "method": {"name": "r²SCAN with spin–orbit coupling", "program": "dft", "known_error": "In our tests on 11 semiconductors with no atom heavier than tellurium, r²SCAN's split-off energies were typically 5% under the measured ones (in Carrier and Wei, arXiv:cond-mat/0403409), while its gaps are usually too narrow, and its spin splittings have had only one test against measurement (Sakano et al., arXiv:1205.3005)."}, "notes": ["The bands, and so the gap, were made self-consistent with spin–orbit coupling, with no atom moved.", "The crystal has an inversion, which with time reversal keeps every level twofold, so no band's spins are split.", "The remaining notes are on the crystal's structure and ground state.", "In a crystal of molecules, the gap in r²SCAN+rVV10 was typically 35 to 45% narrower than by G₀W₀ in our tests."], "values": {"r²SCAN_gap_without_the_coupling_eV": 9.64, "r²SCAN_gap_with_the_coupling_eV": 9.58, "valence_top_at": "Γ", "conduction_bottom_at": "Γ", "valence_spin_splitting_meV": 0, "valence_spin_splitting_coefficient_α_eV_Å": 0, "conduction_spin_splitting_meV": 0, "conduction_spin_splitting_coefficient_α_eV_Å": 0}, "measured": ["Measured on Ar (solid): band gap 14.2 eV (direct)."], "structure": {"cell": {"a": 3.666, "c": 5.987}, "sites": [["Ar", "2c", "1/3", "2/3", 0.25]], "relaxed_in": "r²SCAN+rVV10", "starting_structure": "a calculated one from the Materials Project"}, "ground_state": {"method": "r²SCAN+rVV10", "program": "dft", "energy_above_hull_meV_per_atom": 0, "magnetic_order": "none"}, "notes_on_the_results": {"notes": ["Without the coupling, the valence edge at Γ has three levels within 1.1 meV. With it, the second pair of levels there lies under 1 meV lower than the first, and the third 165 meV lower. The closest fit to one threefold level has a split-off energy of 165 meV. That doesn't count as a value, since without the coupling another level lies only 163 meV beyond them, and may be among those pairs.", "Without the coupling, the conduction edge isn't a threefold level that lies clear of the other bands, so it gets no split-off energy."]}, "run_times": {"this_property": ["r²SCAN single point, 2 runs (2 atoms): 4 s (196 k-points) and 5 s (700 k-points) on 4 vCPUs (Intel Xeon).", "r²SCAN single point with band energies, 2 runs (2 atoms, 196 k-points): 3 s (bands at 3 k-points) and 5 s (bands at 88 k-points) on 4 vCPUs (Intel Xeon).", "r²SCAN+SOC single point with band energies (2 atoms, 196 k-points, with a search for the band edges over many further k-points): 6 s on 4 vCPUs (Intel Xeon).", "Together these used 92 vCPU-seconds."]}}